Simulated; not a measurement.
{"material": "amorphous As₁₉Te₈₁", "family": "selector and phase-change alloys", "design": {"base": "Te", "second": "As", "second_percent": 19, "third": null, "third_percent": 0, "fourth": null, "fourth_percent": 0}, "nominal_atomic_percent": {"As": 19.0, "Te": 81.0}, "method": "One cell of this glass. A learned potential (a NEP) made a melt of about 100 atoms at 1400 K. The DFT code then cooled it on r²SCAN+rVV10's own forces, from 1200 to 300 K at 14 K/ps under 0.3 GPa, at Γ, with large-core PAW datasets, a cutoff of 300 eV, a smearing of 0.15 eV, steps of 12 fs and a loose convergence of the electrons. It then relaxed the atoms and the volume at 0 K, with its usual datasets. One cell's values scatter about the glass's. The load was chosen to bring six trial glasses near their measured densities when a learned potential cooled them. So fast a quench leaves more disorder than a real glass has, and the composition may really crystallise or unmix. The DFT code calculated the cells in r²SCAN+rVV10 at Γ, without spin. A cell counts as relaxed if no force is over 0.15 eV/Å. A learned potential proposes how the ions follow a strain or a field, and directions in which it slides are pinned. That can leave one cell's modulus a fifth too high. The moduli are Voigt's averages, an upper bound. Neighbours are counted within 0.4 Å of the sum of their covalent radii but not across four-membered rings, and their means are over the atoms. The mean bond length averages each kind of bond's median. The formation energy is from the elements' crystals, in the same build and at the same cutoff but on their own k-meshes, with no correction. The electrons' responses are plain r²SCAN's. ε∞ and the Born charges are by perturbation theory, on a shifted 2×2×2 mesh. The spectrum is the DFT code's, of independent electrons on a 2×2×2 mesh, with the empty bands raised by HSE06's shift. Tauc's line is fitted where α is 100,000 to 400,000 per cm. The index is at 1550 nm, from that spectrum alone. The index leaves out the defects' absorption, below the Tauc gap or under 0.25 eV in r²SCAN. A nearly gapless cell's index can be a fifth from the others'. The gap between a cell's HSE06 levels is left out where its gap at Γ in r²SCAN+rVV10 is under 0.25 eV, as such a cell may have a lower state with spin.", "check_against_measurements": "None of these values has been checked against measurements.", "atoms_in_the_cell": {"As": 18, "Te": 79}, "density_g_per_cm3": 5.488, "youngs_modulus_gpa": null, "mean_coordination": 2.371, "mean_bond_length_angstrom": 2.746, "formation_energy_ev_per_atom": 0.128, "refractive_index": 4.446, "tauc_gap_ev": 0.679, "bulk_modulus_gpa": null, "shear_modulus_gpa": null, "hse06_gap_between_levels_at_gamma_ev": null, "failures": ["It gave no response to a field. Its gap in r²SCAN is under 0.25 eV, at Γ or on a 2×2×2 mesh, which is too narrow for a response to a field."], "structure_relaxed_by_dft": {"cubic_cell_side_angstrom": 15.123, "positions_angstrom": {"As": [[7.833, 2.213, 1.303], [1.088, 12.843, 12.516], [3.24, 10.746, 2.374], [4.259, 1.657, 3.246], [13.543, 8.832, 13.911], [11.242, 10.821, 8.517], [11.32, 0.736, 11.27], [2.924, 14.383, 0.183], [9.912, 3.521, 4.739], [0.591, 12.364, 3.084], [1.234, 6.864, 12.082], [8.667, 13.81, 9.348], [7.14, 15.018, 7.752], [14.334, 14.303, 11.89], [12.519, 6.935, 15.079], [9.055, 11.824, 7.898], [14.353, 1.638, 6.242], [9.193, 4.365, 1.269]], "Te": [[5.948, 5.944, 0.129], [1.538, 4.549, 13.44], [3.497, 3.088, 11.642], [7.259, 15.023, 11.937], [6.184, 11.459, 6.047], [12.783, 13.211, 13.668], [4.333, 7.654, 6.809], [14.904, 5.695, 0.485], [7.189, 4.604, 7.229], [6.28, 11.569, 10.413], [7.064, 7.599, 13.238], [7.624, 8.675, 5.26], [12.719, 8.227, 2.22], [13.266, 12.696, 4.04], [5.82, 11.746, 13.144], [1.626, 10.653, 8.955], [11.357, 3.575, 2.552], [10.551, 9.845, 10.878], [13.988, 2.949, 9.959], [9.287, 7.929, 7.281], [5.968, 3.626, 13.038], [1.531, 14.796, 8.974], [12.824, 12.768, 9.315], [7.934, 4.923, 3.536], [3.761, 4.15, 4.153], [13.792, 7.271, 11.764], [7.42, 4.091, 10.089], [12.524, 6.901, 8.444], [5.989, 8.005, 2.077], [4.283, 5.789, 10.313], [3.255, 8.035, 2.399], [11.047, 11.67, 1.486], [9.324, 0.175, 0.513], [10.225, 0.806, 8.891], [5.777, 1.312, 9.546], [13.764, 3.957, 7.351], [7.936, 1.724, 3.887], [2.597, 13.153, 4.713], [2.998, 13.918, 11.108], [0.016, 2.767, 4.007], [8.336, 14.165, 2.903], [3.141, 1.983, 0.887], [9.431, 13.047, 5.642], [11.443, 7.02, 5.699], [9.251, 6.053, 10.955], [4.948, 14.07, 1.784], [3.005, 4.992, 1.652], [12.338, 15.122, 3.111], [7.834, 9.211, 10.209], [10.111, 7.747, 2.964], [11.867, 0.968, 5.626], [9.58, 10.514, 3.762], [11.029, 4.715, 9.239], [13.361, 9.659, 6.321], [4.725, 8.48, 9.414], [1.544, 2.476, 9.317], [3.64, 10.187, 5.969], [0.313, 10.591, 11.322], [10.772, 13.271, 11.683], [5.006, 13.531, 7.584], [2.367, 0.741, 4.903], [0.734, 8.392, 0.119], [9.443, 8.608, 14.227], [14.141, 5.336, 4.279], [5.687, 11.256, 1.811], [2.219, 11.293, 15.07], [5.095, 2.781, 7.051], [5.746, 0.987, 13.989], [0.464, 14.243, 1.297], [0.513, 8.933, 4.786], [1.13, 6.483, 5.819], [1.587, 6.036, 9.664], [3.945, 9.752, 13.544], [8.954, 11.327, 14.876], [0.214, 1.342, 13.086], [11.7, 3.7, 13.623], [13.455, 2.058, 14.96], [14.825, 11.938, 7.293], [9.553, 1.926, 12.818]]}}, "notes_on_the_results": {"why_null": "Values of hse06_gap_between_levels_at_gamma_ev that aren't known to be sound are left out. Values of youngs_modulus_gpa, bulk_modulus_gpa and shear_modulus_gpa that aren't known to be sound are left out."}, "run_times": ["melt and quench on a learned NEP in LAMMPS, and an anneal on PET-MAD-S 1.6, of which only 4 hot melts are used here, 6 runs (97 to 104 atoms): 726 to 1,762 s each on 4 vCPUs (AMD EPYC, Intel Xeon).", "r²SCAN+rVV10 dynamics in the DFT code, for one of a quench's four stages, 16 runs (97 to 104 atoms): 138 to 230 s each on one H100.", "r²SCAN+rVV10 relaxation, 4 runs (97 to 104 atoms): 173 to 917 s each on 8 vCPUs (AMD EPYC, Intel Xeon).", "r²SCAN optical spectrum and HSE06 levels in the DFT code, 4 runs (97 to 104 atoms): 122 to 482 s each on 16 vCPUs (AMD EPYC, Intel Xeon).", "elastic constants in the DFT code, with no result: 133 s on 16 vCPUs (AMD EPYC).", "r²SCAN response to a field in the DFT code, 2 runs (103 to 104 atoms): 30 to 55 s each on one H100.", "r²SCAN+rVV10 force constants in the DFT code, along moves proposed by the learned potential PET-MAD-S 1.6, 2 runs (103 to 104 atoms): 381 to 407 s each on 16 vCPUs (Intel Xeon).", "r²SCAN+rVV10 elastic constants in the DFT code, with the ions' moves proposed by the learned potential PET-MAD-S 1.6, 3 runs (97 to 103 atoms): 308 to 533 s each on 16 vCPUs (AMD EPYC, Intel Xeon)."]}